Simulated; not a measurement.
{"formula": "Cd4P2I3", "space_group": "Pbca", "property": "relaxed structure and ground state", "method": {"name": "rev-vdW-DF2", "program": "VASP 6.6.1", "in_general": "The crystal is relaxed with density functional theory in VASP, a plane-wave PAW code, using rev-vdW-DF2, a nonlocal van der Waals functional, with spin. DFT starts from a learned potential's guess (PET-MAD or PET-OMat) where that lies near the starting structure, and from the starting structure too where the guess goes far. A few collinear magnetic orders are tried wherever a moment survives, and the relaxation keeps the starting symmetry unless such an order lowers it. All this is at 0 K, for perfectly ordered crystals, without zero-point energy, spin–orbit coupling or a Hubbard U. VASP gives the energies, forces and stresses, and our own optimiser moves the atoms and the cell, with the stress corrected for the finite cutoff.", "caveats": ["Spin–orbit coupling, which is left out, may narrow this gap. In our tests on 207 iodides, pooled over methods from PBE and r²SCAN to hybrids and G₀W₀, it took 0.2 eV off the gap in the median, and up to 0.5."]}, "values": {"volume_Å3_per_atom": 29.08, "density_g_per_cm3": 5.66, "formation_energy_eV_per_atom": -0.339, "band_gap_eV": 1.43, "least_direct_gap_eV": 1.43, "magnetic_order": "none"}, "structure": {"cell": {"a": 12.65, "b": 12.989, "c": 12.745}, "sites": [["Cd", "8c", 0.0418, 0.2139, 0.0707], ["Cd", "8c", 0.0872, 0.0623, 0.7914], ["Cd", "8c", 0.0949, 0.5154, 0.9286], ["Cd", "8c", 0.2031, 0.5894, 0.5773], ["P", "8c", 0.0537, 0.5466, 0.4516], ["P", "8c", 0.0955, 0.1033, 0.5976], ["I", "8c", 0.0636, 0.7465, 0.6762], ["I", "8c", 0.1856, 0.0784, 0.2458], ["I", "8c", 0.2472, 0.6813, 0.9288]], "relaxed_in": "rev-vdW-DF2", "starting_structure": "a measured one from the Crystallography Open Database", "before_relaxation": {"space_group": "Pbca", "cell": {"a": 12.654, "b": 12.89, "c": 12.725}, "sites": [["Cd", "8c", 0.041, 0.2146, 0.0735], ["Cd", "8c", 0.0881, 0.0579, 0.7902], ["Cd", "8c", 0.0947, 0.5178, 0.9304], ["Cd", "8c", 0.2032, 0.5928, 0.5745], ["P", "8c", 0.0531, 0.5476, 0.452], ["P", "8c", 0.0964, 0.102, 0.5982], ["I", "8c", 0.0631, 0.7485, 0.676], ["I", "8c", 0.1828, 0.0748, 0.247], ["I", "8c", 0.2471, 0.6812, 0.9296]]}}, "measured": ["Measured at an unlisted temperature: a = 12.654 Å, b = 12.890 Å and c = 12.725 Å (Rebbah et al., Acta Crystallographica B, 1980; COD 1001135). The relaxed volume is 0.9% larger. In the measured cell, the relaxed fractional coordinates put every atom within 0.06 Å of its measured place."], "notes_on_the_results": {"notes": ["Relaxed Cd₄P₂I₃: space group Pbca, 72 atoms in the primitive cell, 29.08 Å³ per atom, 5.66 g/cm³", "Neighbours: Cd1 has 2 P at 2.49 and 2.50 Å (167° apart) and 4 I at 3.25 to 3.53 Å [1 more I at 3.90 Å]. Cd2 has 2 P at 2.52 and 2.53 Å (156° apart) and 3 I (1 at 3.09, 1 at 3.14 and 1 at 3.45 Å) [1 more I at 3.93 Å]. Cd3 has 2 P at 2.65 and 2.69 Å, 2 I at 2.87 and 2.89 Å and 1 Cd at 3.04 Å [CdP₂I₂ tetrahedron, angles 93 to 116°]. Cd4 has 2 P at 2.54 and 2.57 Å (145° apart), 3 I (1 at 2.98, 1 at 3.07 and 1 at 3.57 Å) and 1 Cd at 3.46 Å [1 more I at 4.04 Å]. P1 has 1 P at 2.20 Å and 3 Cd (1 at 2.50, 1 at 2.52 and 1 at 2.54 Å). P2 has 5 Cd at 2.49 to 2.69 Å. I1 has 4 Cd at 2.98 to 3.53 Å. I2 and I3 have 4 Cd at 2.87 to 3.57 Å.", "Formation energy: −0.339 eV per atom, from hcp Cd (space group P6_3/mmc), black P (space group Cmce; measured enthalpies usually start from red P or else from white P, which lies higher) and solid I₂ (space group Cmce).", "Magnetism: no moments survive from a start with parallel spins.", "Band gap (rev-vdW-DF2): 1.43 eV, direct, at Γ. The valence bands are as high at a point near k = (0.44, 0, 0.22), to within 0.01 eV. Spin–orbit coupling, which is left out, may narrow this gap. In our tests on 207 iodides, pooled over methods from PBE and r²SCAN to hybrids and G₀W₀, it took 0.2 eV off the gap in the median, and up to 0.5. Here k is in the reciprocal axes of the conventional cell."]}, "run_times": {"this_calculation": ["The learned potential PET-MAD, first guess at the structure, which DFT may not use (72 atoms): 16 s on 4 vCPUs (AMD EPYC).", "VASP, rev-vdW-DF2 single point, 2 runs (72 atoms): 16 min (2 k-points, spin-polarised, light settings) and 40 min (3×3×3 k-mesh) on 32 vCPUs (Intel Xeon).", "The learned potential PET-OMat, finite-difference Hessian to precondition DFT's relaxation (72 atoms): 23 s on 4 vCPUs (AMD EPYC).", "VASP, rev-vdW-DF2 relaxation (72 atoms, 2 k-points, 4 steps): 41 min on 32 vCPUs (Intel Xeon).", "VASP, rev-vdW-DF2 single point with band energies (72 atoms, 4 k-points, bands at 70 k-points): 2.0 h on 32 vCPUs (AMD EPYC).", "Together these used 116 vCPU-hours."]}}